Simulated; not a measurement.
{"formula": "C10H10Br2Cl6N2Sn", "space_group": "P2_1/c", "property": "orbital make-up of the electronic states", "method": {"name": "r²SCAN+rVV10, with Löwdin's projections of the states", "program": "our DFT code", "known_error": "In our tests on 61 crystals, our DFT code and VASP agreed within 0.05 eV on a centre and 1 point on a share nine times in ten, but another choice of orbitals often changes a share by 10 to 60% of itself, and typically moves a centre by 0.1 eV, or by 0.3 for an early metal's d and 0.7 for a metal's p."}, "notes": ["Our DFT code projects the states on free atoms' orbitals, made orthogonal by Löwdin's method, and our own script averages over energy, so counts and shares are approximate.", "A shell's centre is the mean energy of the middle 80% of its filled states, over all its element's atoms, and its marks are the means around their 10% and 90% points. Its count includes its share of the bonds, so a formally empty shell has one too.", "Energies are from the valence-band top, and states are counted down to −12 eV, or −17 for Sn 5s. A shell may have gaps between its marks, so its centre is a mean and needn't be a level. Weight in a distant band can pull a mark far out, and the centre too.", "The shares of the highest filled and the lowest empty state are means over any states that are degenerate with them. Those within 0.3 eV can differ, since a flatter band nearby can outweigh that state.", "The rest of the states lies in shells that aren't named, such as most elements' outer s, or in no orbital, as between the atoms.", "These states are calculated without spin–orbit coupling, which would split Br 4p and Sn 5p.", "The remaining notes are on the crystal's structure and ground state.", "In a crystal of molecules, the gap in r²SCAN+rVV10 was typically 35 to 45% narrower than by G₀W₀ in our tests."], "caution": "Some of these results are doubtful; see the notes after them.", "structure": {"cell": {"a": 8.929, "b": 10.678, "c": 11.102, "beta": 118.15}, "sites": [["N", "4e", 0.2628, 0.1862, 0.4101], ["H", "4e", 0.1414, 0.1538, 0.3501], ["H", "4e", 0.2284, 0.1801, 0.7663], ["H", "4e", 0.2778, 0.7118, 0.382], ["H", "4e", 0.3915, 0.6151, 0.7988], ["H", "4e", 0.468, 0.6034, 0.6005], ["Sn", "2a", 0, 0, 0], ["C", "4e", 0.3199, 0.2195, 0.8628], ["C", "4e", 0.3613, 0.1278, 0.5285], ["C", "4e", 0.4093, 0.7402, 0.4412], ["C", "4e", 0.4714, 0.663, 0.8936], ["C", "4e", 0.4855, 0.1799, 0.9366], ["Br", "4e", 0.2606, -0.0014, 0.5782], ["Cl", "4e", 0.0536, 0.5277, 0.3022], ["Cl", "4e", 0.0926, 0.7152, 0.5731], ["Cl", "4e", 0.2897, 0.0756, 0.1357]], "relaxed_in": "r²SCAN+rVV10", "starting_structure": "a measured one from the Crystallography Open Database"}, "values": {"filled_shells": {"N 2p": {"electrons_per_atom": 3.5, "centre_eV": -6.7, "lower_mark_eV": -10.9, "upper_mark_eV": -1.9}, "H 1s": {"electrons_per_atom": 0.6, "centre_eV": -5.79, "lower_mark_eV": -10.2, "upper_mark_eV": -3.3}, "Sn 5s": {"electrons_per_atom": 1.1, "centre_eV": -7.69, "lower_mark_eV": -14.4, "upper_mark_eV": -5.6}, "Sn 5p": {"electrons_per_atom": 1.1, "centre_eV": -2.94, "lower_mark_eV": -3.3, "upper_mark_eV": -2.6}, "C 2p": {"electrons_per_atom": 2.8, "centre_eV": -4.68, "lower_mark_eV": -9.5, "upper_mark_eV": -1.1}, "Br 4p": {"electrons_per_atom": 4.9, "centre_eV": -1.99, "lower_mark_eV": -5.4, "upper_mark_eV": -0.4}, "Cl 3p": {"electrons_per_atom": 5.5, "centre_eV": -1.08, "lower_mark_eV": -3.2, "upper_mark_eV": -0.2}}, "shares_within_0.3_eV_of_the_valence_band_top_percent": {"Cl 3p": 71, "C 2p": 17, "Br 4p": 12, "the rest": 1}, "shares_within_0.3_eV_of_the_conduction_band_bottom_percent": {"C 2p": 39, "Cl 3p": 22, "Sn 5s": 19, "N 2p": 12, "Br 4p": 2, "the rest": 7}, "shares_of_the_highest_filled_state_percent": {"Cl 3p": 64, "C 2p": 20, "Br 4p": 16, "the rest": 1}, "shares_of_the_lowest_empty_state_percent": {"Cl 3p": 35, "Sn 5s": 32, "C 2p": 17, "N 2p": 5, "Br 4p": 1, "the rest": 9}}, "ground_state": {"method": "r²SCAN+rVV10", "program": "our DFT code", "energy_above_hull_meV_per_atom": 195, "magnetic_order": "none"}, "notes_on_the_results": {"notes": ["What a shell has below the lowest energy that is counted, as in the 2s bands of N, O and F, is left out, so its count can be short. That limit may run through a band here, so the marks and centres of N 2p and H 1s may depend on it."]}, "run_times": {"this_property": ["Our DFT code, r²SCAN+rVV10 single point with density of states (62 atoms, 3×3×3 k-mesh, 252-point k-mesh for the density of states): 2.3 min on 16 vCPUs (AMD EPYC)."]}}